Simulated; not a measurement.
{"formula": "Mg2AsN3", "space_group": "Cmc2_1", "property": "quasiparticle band gap", "method": {"name": "G₀W₀ from r²SCAN, without phonons or spin–orbit coupling, but for the values that name the coupling", "program": "dft", "known_error": "In our tests on 44 semiconductors without heavy atoms, none an oxide, G₀W₀ from r²SCAN missed the measured band gap by 0.15 eV on average, and was more often too wide."}, "notes": ["For the gap with spin–orbit coupling, each band edge is moved as the coupling moves it in r²SCAN.", "Excitons absorb light below this gap: by some tens of meV in a covalent semiconductor, by up to several tenths of an eV in an oxide, and by 1 to 4 eV where molecular ions or separate groups, such as NO₂⁻ or VO₄³⁻, hold them.", "The DFT code gives the quasiparticle levels, and our own scripts extrapolate them in plane waves and k-points and interpolate them onto a denser mesh of k-points.", "Coordinates of k are in the reciprocal axes of the conventional cell."], "values": {"band_gap_eV": 4.66, "gap_type": "indirect", "valence_top_at": "zone-boundary point k = (0, 0, 0.5)", "conduction_bottom_at": "Γ", "least_direct_gap_eV": 4.76, "least_direct_gap_at": "Γ", "numerical_error_eV": 0.06, "quasiparticle_weight_at_valence_top": 0.78, "quasiparticle_weight_at_conduction_bottom": 0.82, "gap_between_the_same_states_in_r²SCAN_eV": 3.26, "gap_between_the_same_states_with_bare_exchange_eV": 11.4, "band_gap_with_spin_orbit_eV": 4.66, "least_direct_gap_with_spin_orbit_eV": 4.76}, "structure": {"cell": {"a": 9.93, "b": 5.745, "c": 5.036}, "sites": [["Mg", "8b", 0.1661, 0.163, 0], ["As", "4a", 0, 0.3334, 0.5005], ["N", "4a", 0, 0.3675, 0.8674], ["N", "8b", 0.1494, 0.1884, 0.4138]], "relaxed_in": "r²SCAN", "starting_structure": "a calculated one, made by putting other elements into a structure from the Materials Project or the Crystallography Open Database and relaxing it with the learned potential PET-OMat"}, "ground_state": {"method": "r²SCAN", "program": "dft", "energy_above_hull_meV_per_atom": 0, "band_gap_eV": 3.26, "magnetic_order": "none"}, "notes_on_the_results": {"notes": ["On 48 k-points, with the screening and the empty bands cut off at 100 eV, G₀W₀'s gap is an unconverged 4.47 eV. Extrapolating the mesh, from 32 and 48 points, changes that by −0.01 eV. Extrapolating the basis, by runs with harder PAW files and cutoffs of up to 260 eV on a coarser mesh, and by a remainder that is fitted to higher cutoffs in small cells, changes it by +0.20 eV. The numerical error is about ±0.06 eV, mostly from the basis.", "Spin–orbit coupling changes r²SCAN's gap by under 0.02 eV."]}, "run_times": {"this_property": ["G₀W₀@r²SCAN quasiparticle energies with their ground state, 6 runs (12 atoms): from 12 s (6 k-points, 376 bands, 100 eV screening cutoff) to 1.7 min (6 k-points, 1,418 bands, 260 eV screening cutoff) on 4 vCPUs (AMD EPYC), summing to 4.2 min.", "r²SCAN single point with band energies (12 atoms, 72 k-points, bands at 17 k-points): 10 s on 4 vCPUs (AMD EPYC).", "r²SCAN+SOC single point with band energies (12 atoms, 72 k-points, with a search for the band edges over many further k-points): 13 s on 16 vCPUs (AMD EPYC).", "Together these used 21 vCPU-minutes."]}}